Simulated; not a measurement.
{"formula": "NaBa3TaO6", "space_group": "R-3c", "property": "point defect", "of": {"defect": "F on O's site"}, "method": {"name": "HSE06 supercell at one k-point, with the atoms held where r²SCAN left them after a search in PBEsol, and corrected for its size", "program": "VASP 6.6.1, with our DFT code for the band gap and the permittivities, and pydefect 0.10.1 for the correction"}, "notes": ["Charges from +1 to −1 were calculated, in a supercell of 66 atoms whose images lie 10.3 Å apart. There, at one mean-value k-point, away from Γ, VASP relaxed ten defect structures with PBEsol, and then, with r²SCAN, the best at each charge that the defect held. A relaxation stops, often at its first step in the second functional, once it is predicted to gain under 4 meV more in the first or 8 meV in the second, and that gain is counted. One that runs out of steps may have up to 50 meV left. The size correction (after Kumagai and Oba) uses a static permittivity of 15 to 22 by axis.", "Only the nearest neighbours are listed, so longer bonds may be left out.", "In such a compound of Ta, HSE06's gap may be too wide as well as too narrow, and the levels' depths err with it.", "The remaining notes are on the crystal's structure and ground state.", "In a wide-gap oxide of Ti, V, Nb, Ta, Mo or W, the gap in r²SCAN is typically 0 to 15% below the measured edge of absorption, by our tests."], "caution": "Some of these results are doubtful; see the notes after them.", "structure": {"cell": {"a": 10.296, "c": 11.936}, "sites": [["Na", "6a", 0, 0, 0.25], ["Ba", "18e", 0.3513, 0, 0.25], ["Ta", "6b", 0, 0, 0], ["O", "36f", 0.0202, 0.1683, 0.4021]], "relaxed_in": "r²SCAN", "starting_structure": "a calculated one from the Materials Project"}, "values": {"host_band_gap_eV": 4.92, "stable_charges": [1, 0], "further_charges_may_be_stable": true, "transition_levels": [{"charges": "+1/0", "above_valence_band_eV": null, "below_conduction_band_eV": null}]}, "ground_state": {"method": "r²SCAN", "program": "our DFT code", "energy_above_hull_meV_per_atom": 0, "magnetic_order": "none"}, "notes_on_the_results": {"notes": ["VASP then ran HSE06 on two of the defect's structures and on the perfect cell, with the atoms held. Those are the states that were stable in r²SCAN or might become so, and the hybrid hasn't tested any other charge. The valence-band top is the perfect cell's highest level, moved by r²SCAN's step from its k-point to the true top, and the gap of 4.9 eV is HSE06's by our DFT code. These values leave out spin–orbit coupling, which hardly changes the ground state's gap.", "As the Fermi level rises through the gap, the defect's charge goes from +1 to 0. (+1/0) isn't settled: at a charge of 0, the study in r²SCAN, with self-interaction taken out, traps its electron, and the hybrid binds it less than that study does, and by under 0.6 eV if at all, on a structure from that study. It isn't known whether the defect can turn negative.", "Counting from the valence-band top, the study from r²SCAN's energies, in the same gap, has (+1/0) at 4.58 eV. That study's energy at a charge of 0 isn't plain r²SCAN's, whose self-interaction tends to spread a carrier. The trapped electron's energy is taken from its orbital, as calculated in the same structure without that carrier.", "At a charge of +1, it has 1 Ta at 2.30 Å, 1 Na at 2.44 Å, 4 Ba at 2.68 to 3.04 Å and 1 O at 2.80 Å, where O had 1 Ta at 2.01 Å, 1 Na at 2.45 Å, 4 Ba at 2.70 to 3.00 Å and 1 O at 2.84 Å.", "With self-interaction taken out, the study in r²SCAN traps an electron 0.34 eV from the conduction-band bottom, at a charge of 0. Methods can differ by half an eV or more on such a carrier, even on one structure.", "At a charge of −1 the extra electrons spread widely from each of the search's usual starting structures that settled in PBEsol, whose conduction band lies too low. So four distorted starting structures were relaxed again at a k-point where that band lies 0.30 eV higher. None gave a settled structure with those electrons localised in the gap. A DX centre isn't ruled out.", "These further numbers aren't settled. A state at a charge of 0 isn't counted, since a carrier is bound less than in r²SCAN with its self-interaction taken out. If it is counted, then by HSE06's own states, at +1 and 0, (+1/0) lies 0.04 eV below the conduction-band bottom.", "No starting structure put a second electron into the first one's distortion, so a state with two may lie lower than any here, which would deepen its level or add one."], "on_the_method": {"known_error": "Twenty donors' levels were 0.13 eV from measured ones on average, but the eight deeper than 0.1 eV were 0.3 off and the worst 1.2."}}, "run_times": {"this_property": ["Our DFT code, r²SCAN single point (22 atoms, 32 k-points): 14 s on 4 vCPUs (Intel Xeon).", "Our DFT code, HSE06 single point with band energies (22 atoms, 3×3×3 k-mesh, bands at 1 k-point): 92 s on 16 vCPUs (Intel Xeon).", "Our DFT code, r²SCAN single point with band energies (22 atoms, 54 k-points, bands at 4 k-points): 16 s on 4 vCPUs (Intel Xeon).", "Our DFT code, r²SCAN DFPT Γ-point phonons, permittivity and Born charges with their ground state (22 atoms, 32 k-points, further k-points of its own for the field's response): 48 s on 16 vCPUs (AMD EPYC).", "pydefect, finite-size charge corrections, 13 runs: 2 to 4 s each on 4 vCPUs, summing to 35 s.", "Its runs, timed or not, include those on the perfect crystal, and the semilocal search for the defect's structures."]}}